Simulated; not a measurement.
{"formula": "Y5RhTe4", "space_group": "I4/mmm", "property": "relaxed structure and formation energy", "method": {"name": "r²SCAN+rVV10", "program": "dft"}, "notes": ["A learned potential took the relaxation's first steps, and DFT finished it. No distortion of lower symmetry was looked for, except any that an order of spins or orbitals brings, so the crystal may be unstable against one.", "The values with spin–orbit coupling rest on a further run, with no atom moved. All the others leave it out.", "The hull is built from a list of measured and predicted phases of these elements, in the same method. Most of those were relaxed by a learned potential and then loosely by DFT, which in a few left the potential's cell as it was.", "In our tests the cohesive energies of 22 transition metals missed by 0.4 eV per atom on average, and a compound carries its elements' errors in proportion.", "The states at the Fermi level are averaged over about 0.1 eV.", "A label such as Y1 counts that element's sites, in the structure's order.", "The formation energy is relative to hcp Y (ferromagnetic in r²SCAN+rVV10, unlike the real metal; the moments lower that metal by about 40 meV per Y atom), fcc Rh and trigonal Te.", "Our list of phases has no other structure of this formula, so none was compared."], "values": {"formation_energy_eV_per_atom": -1.394, "energy_above_hull_meV_per_atom": 67, "cohesive_energy_eV_per_atom": 5.15, "band_gap_eV": 0.0, "states_at_fermi_level_per_eV_per_atom": 0.47, "unenhanced_sommerfeld_coefficient_mJ_per_K2_per_mol_of_atoms": 1.11, "density_g_per_cm3": 6.29, "volume_Å3_per_atom": 27.91, "magnetic_order": "none", "formation_energy_with_spin_orbit_eV_per_atom": -1.386, "band_gap_with_spin_orbit_eV": 0.0, "states_at_fermi_level_with_spin_orbit_per_eV_per_atom": 0.47, "dimensions_of_bonding": 3, "is_polar": false, "nearest_neighbours_Å": {"Y–Rh": 2.54, "Y–Te": 3.07}, "neighbours": {"Y1": "4 Rh at 3.01 Å and 2 Te at 3.21 Å", "Y2": "6 Te (4 at 3.07, 1 at 3.08 and 1 at 3.26 Å) [YTe₆ octahedron, angles 79 to 101°]", "Y3": "1 Rh at 2.54 Å and 5 Te (4 at 3.08 and 1 at 3.34 Å)", "Rh": "6 Y (2 at 2.54 and 4 at 3.01 Å, the nearest two 180° apart) [octahedron, uneven bonds]", "Te1": "6 Y (4 at 3.08, 1 at 3.21 and 1 at 3.26 Å)", "Te2": "6 Y (4 at 3.07, 1 at 3.08 and 1 at 3.34 Å)"}, "shortest_distances_of_other_pairs_Å": {"Y–Y": 3.9}, "lowest_mixture_of_other_formulas": [{"formula": "Y6RhTe5", "space_group": "C2/m", "share_of_atoms": 0.96, "formation_energy_eV_per_atom": -1.486, "structure_is_by_analogy": true}, {"formula": "YRh", "space_group": "Pm-3m", "share_of_atoms": 0.04, "formation_energy_eV_per_atom": -0.863, "structure_is_from": "the Materials Project"}], "energy_above_that_mixture_meV_per_atom": 67}, "structure": {"cell": {"a": 4.255, "c": 30.83}, "sites": [["Y", "2a", 0, 0, 0], ["Y", "4e", 0, 0, 0.2096], ["Y", "4e", 0, 0, 0.4178], ["Rh", "2b", 0, 0, 0.5], ["Te", "4e", 0, 0, 0.104], ["Te", "4e", 0, 0, 0.3095]], "relaxed_in": "r²SCAN+rVV10", "before_relaxation": {"source": "a calculated one from the Alexandria database", "space_group": "I4/mmm", "cell": {"a": 4.264, "c": 31.232}, "sites": [["Y", "2a", 0, 0, 0], ["Y", "4e", 0, 0, 0.2105], ["Y", "4e", 0, 0, 0.4167], ["Rh", "2b", 0, 0, 0.5], ["Te", "4e", 0, 0, 0.105], ["Te", "4e", 0, 0, 0.3098]]}}, "notes_on_the_results": {"notes": ["Through its 2 Te, Y1 shares corners with 10 Y (Y–Te–Y 77 to 180°). Through its 6 Te, Y2 shares edges with 12 Y, and corners with 6 Y (Y–Te–Y 158 to 180°). Through its 5 Te, Y3 shares edges with 8 Y, and corners with 9 Y (Y–Te–Y 77 to 180°). That count leaves out Rh.", "No lower state came from starting with parallel or opposed spins. The first, coarse run had moments, which died in the relaxation."], "on_the_method": {"known_error": "On compounds with a large volume per atom in our tests, it missed measured formation enthalpies by 0.06 eV per atom and volumes by 1.7% on average. Its competing phases and elements may have used any of our builds. Put on one zero, their energies agreed within 0.13 meV per atom in nine of ten, but about one magnetic run in fifty ended in another state."}}, "run_times": {"relaxation_and_ground_state": ["The learned potential PET-MAD, first guess at the structure, which DFT may not use (10 atoms): 9 s on 4 vCPUs (AMD EPYC).", "r²SCAN+rVV10 single point, 9 runs (10 atoms): from 12 s (49 k-points, spin-polarised) to 25 s (324 k-points) on 4 vCPUs (AMD EPYC), summing to 2.9 min.", "r²SCAN+rVV10 single point, 3 runs (20 atoms, spin-polarised, light settings): from 15 s (64 k-points) to 21 s (100 k-points) on 16 vCPUs (AMD EPYC), summing to 52 s.", "r²SCAN+rVV10 relaxation, 2 runs (10 atoms, 144 k-points, spin-polarised, 5 steps): 14 to 19 s each on 16 vCPUs (AMD EPYC).", "r²SCAN+rVV10 single point with band energies (10 atoms, 243 k-points, bands at 106 k-points): 11 s on 16 vCPUs (AMD EPYC).", "r²SCAN+rVV10 single point with density of states (10 atoms, 81 k-points, 648-point k-mesh for the density of states): 9 s on 16 vCPUs (AMD EPYC).", "r²SCAN+rVV10+SOC single point with density of states (10 atoms, 81 k-points, 648-point k-mesh for the density of states): 22 s on 16 vCPUs (AMD EPYC).", "Together these used 46 vCPU-minutes."]}}